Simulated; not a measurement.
{"formula": "SrYAg10", "space_group": "Pmmm", "property": "electric field gradients and quadrupole couplings", "method": {"name": "r²SCAN", "program": "dft", "known_error": "In our tests on 74 crystals, 83 quadrupole couplings of various elements lay typically 10% from the measured ones, and within 25% four times in five, though small ones can be far off."}, "notes": ["The gradients are for atoms at rest. Vzz is the tensor's principal value of largest size. A coupling is the size of eQVzz/h, for the isotope's tabulated quadrupole moment Q (Stone, IAEA, INDC(NDS)-0833, 2021). A site's number counts its element's sites in the structure's order."], "caution": "Some of these results are doubtful; see the notes after them.", "structure": {"cell": {"a": 4.633, "b": 5.601, "c": 9.68}, "sites": [["Sr", "1a", 0, 0, 0], ["Y", "1g", 0, 0.5, 0.5], ["Ag", "1d", 0.5, 0, 0.5], ["Ag", "1f", 0.5, 0.5, 0], ["Ag", "2q", 0, 0, 0.3398], ["Ag", "2r", 0, 0.5, 0.176], ["Ag", "4v", 0.5, 0.2539, 0.2562]], "relaxed_in": "r²SCAN", "starting_structure": "a guess, made by putting other elements into a known structure and scaling its cell"}, "values": {"sites": {"Sr": {"Vzz_1e21_V_per_m2": 4.7, "asymmetry": 0.09, "Vzz_axis": "along a", "isotope": "87Sr", "quadrupole_coupling_size_MHz": 34.7, "highest_NQR_line_MHz": 5.78}, "Y": {"Vzz_1e21_V_per_m2": 6.42, "asymmetry": 0.22}, "Ag1": {"Vzz_1e21_V_per_m2": 6.81, "asymmetry": 0.59}, "Ag2": {"Vzz_1e21_V_per_m2": 8.24, "asymmetry": 0.82}, "Ag3": {"Vzz_1e21_V_per_m2": -6.58, "asymmetry": 0.21}, "Ag4": {"Vzz_1e21_V_per_m2": -7.52, "asymmetry": 0.24}, "Ag5": {"Vzz_1e21_V_per_m2": 8.04, "asymmetry": 0.55}}}, "ground_state": {"method": "r²SCAN", "program": "dft", "energy_above_hull_meV_per_atom": 47, "magnetic_order": "none"}, "notes_on_the_results": {"notes": ["At Y, Ag1, Ag2, Ag3, Ag4 and Ag5, a coarser mesh of k-points may change the gradient by up to a quarter, or by 0.04 × 10²¹ V/m² where it is small.", "Where the asymmetry is near 1, Vzz's sign and axis say little."]}, "run_times": {"this_property": ["r²SCAN single point with electric field gradients, 2 runs (12 atoms): 28 s (378 k-points) and 35 s (770 k-points) on 16 vCPUs (Intel Xeon)."]}}